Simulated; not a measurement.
{"formula": "CoSbAsO6", "space_group": "P-31c", "property": "effective masses", "method": {"name": "r²SCAN+U without spin–orbit coupling or phonons, as the bare bands' conductivity masses, averaged over each edge's carriers at 300 K", "program": "The DFT code and BoltzTraP2 26.3.1"}, "notes": ["A carrier's mass is the harmonic mean over directions.", "The distance to the next band is the least at one k-point, among the states within 0.1 eV of the edge.", "The moments are held in their order, which a real crystal may have lost at 300 K. Another order, even of nearly the same energy, can halve or double a heavy mass.", "These masses can depend strongly on the U, and with the same U two codes differed by a quarter in one of our tests. Real carriers in such a crystal may hop as small polarons, which are left out.", "The remaining notes are on the crystal's structure and ground state.", "In our tests on oxides, the gap in r²SCAN with a U missed measured ones by 0.5 eV on average, and was about as often too wide as too narrow.", "r²SCAN+U can choose the wrong magnetic order, or give one to a crystal that really has none."], "caution": "Some of these results are doubtful; see the notes after them.", "values": {"electron_mass_mₑ": 0.32, "electron_masses_by_direction_mₑ": {"in the ab plane": 0.3, "along c": 0.39}, "electron_density_of_states_mass_mₑ": 0.32, "effective_density_of_conduction_states_at_300_K_per_cm3": 4.6e+18, "conduction_bottom_at": "Γ", "distance_to_the_next_conduction_band_of_its_spin_eV": 1.13, "hole_mass_mₑ": 6.8, "hole_masses_by_direction_mₑ": {"in the ab plane": 5.3, "along c": 15}, "hole_density_of_states_mass_mₑ": 11, "effective_density_of_valence_states_at_300_K_per_cm3": 9.1e+20, "valence_top_at": "M", "distance_to_the_next_valence_band_of_its_spin_eV": 0.0}, "structure": {"cell": {"a": 5, "c": 8.946}, "sites": [["Co", "2b", 0, 0, 0], ["Sb", "2c", "1/3", "2/3", 0.25], ["As", "2d", "2/3", "1/3", 0.25], ["O", "12i", 0.0215, 0.3685, 0.6346]], "relaxed_in": "r²SCAN+U (U = 2.3 eV on Co)", "starting_structure": "a calculated one from the Alexandria database"}, "ground_state": {"method": "r²SCAN+U", "program": "dft", "energy_above_hull_meV_per_atom": 55, "magnetic_order": "antiferromagnetic"}, "notes_on_the_results": {"on_the_method": {"known_error": "We have no test on magnets or on bands as narrow as its holes', whose masses depend strongly on the functional and the U, and whose real carriers often hop as small polarons."}}, "run_times": {"this_property": ["r²SCAN+U single point with band energies, 6 runs (18 atoms, 320 k-points, spin-polarised): from 19 s (bands at 58 k-points) to 64 s (bands at 320 k-points) on 16 vCPUs (AMD EPYC), summing to 3.3 min.", "BoltzTraP2, band interpolation and Boltzmann transport (18 atoms, 10 bands, 415 irreducible k-points): 41 s on 4 vCPUs (AMD EPYC).", "Together these used 56 vCPU-minutes."]}}